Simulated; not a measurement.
{"formula": "Sr5PdPt", "space_group": "P2_1/m", "property": "relaxed structure and formation energy", "method": {"name": "r²SCAN", "program": "our DFT code", "known_error": "On alloys and other crystals with few anions or none in our tests, it missed measured formation enthalpies by 0.05 eV per atom and volumes by 1.5% on average. Its competing phases and elements may have used any of our builds. Put on one zero, their energies agreed within 0.13 meV per atom in nine of ten, but about one magnetic run in fifty ended in another state."}, "notes": ["The values with spin–orbit coupling rest on a further run, with no atom moved. All the others leave it out. In our tests on six compounds, our DFT code and VASP differed by 0.01 eV per atom on average in the coupling's effect on the formation energy.", "The hull is built from a list of measured and predicted phases of these elements, in the same method. Most of those were relaxed by a learned potential and then loosely by DFT, which in a few left the potential's cell as it was.", "In our tests the cohesive energies of 22 transition metals missed by 0.4 eV per atom on average, and a compound carries its elements' errors in proportion.", "The states at the Fermi level are averaged over about 0.1 eV.", "A label such as Sr1 counts that element's sites, in the structure's order.", "The formation energy is relative to fcc Sr (ferromagnetic in r²SCAN, unlike the real metal; the moments lower that metal by about 8 meV per Sr atom), fcc Pd (ferromagnetic in r²SCAN, unlike the real metal; the moments lower that metal by about 10 meV per Pd atom) and fcc Pt.", "Our list of phases has no other structure of this formula, so none was compared."], "values": {"formation_energy_eV_per_atom": -0.471, "energy_above_hull_meV_per_atom": 53, "cohesive_energy_eV_per_atom": 3.15, "band_gap_eV": 0.0, "states_at_fermi_level_per_eV_per_atom": 0.52, "unenhanced_sommerfeld_coefficient_mJ_per_K2_per_mol_of_atoms": 1.22, "density_g_per_cm3": 4.59, "volume_Å3_per_atom": 38.23, "magnetic_order": "none", "formation_energy_with_spin_orbit_eV_per_atom": -0.451, "band_gap_with_spin_orbit_eV": 0.0, "states_at_fermi_level_with_spin_orbit_per_eV_per_atom": 0.53, "dimensions_of_bonding": 3, "is_polar": false, "nearest_neighbours_Å": {"Sr–Pt": 3.02, "Sr–Pd": 3.08}, "neighbours": {"Sr1": "1 Pt at 3.20 Å, 2 Pd at 3.23 Å and 4 Sr (1 at 3.57, 2 at 3.91 and 1 at 4.03 Å)", "Sr2": "2 Pt at 3.02 Å (95° apart), 1 Pd at 3.78 Å and 7 Sr at 3.93 to 4.09 Å", "Sr3": "1 Pt at 3.25 Å, 2 Pd at 3.33 Å and 5 Sr (1 at 3.57, 2 at 4.07 and 2 at 4.08 Å)", "Sr4": "3 Pt (2 at 3.04 and 1 at 3.21 Å) and 5 Sr (2 at 3.79, 2 at 3.91 and 1 at 3.93 Å)", "Sr5": "3 Pd (2 at 3.08 and 1 at 3.28 Å) and 7 Sr at 3.76 to 4.08 Å", "Pd": "8 Sr (7 at 3.08 to 3.33 and 1 at 3.78 Å)", "Pt": "7 Sr at 3.02 to 3.25 Å"}, "lowest_mixture_of_other_formulas": [{"formula": "Sr3Pt", "space_group": "P6_322", "share_of_atoms": 0.571, "formation_energy_eV_per_atom": -0.571, "structure_is_from": "OQMD"}, {"formula": "Sr7Pd3", "space_group": "Pnma", "share_of_atoms": 0.286, "formation_energy_eV_per_atom": -0.425, "structure_is_by_analogy": true}, {"formula": "Sr3Pd2", "space_group": "R-3", "share_of_atoms": 0.143, "formation_energy_eV_per_atom": -0.538, "structure_is_by_analogy": true}], "energy_above_that_mixture_meV_per_atom": 53}, "structure": {"cell": {"a": 8.479, "b": 4.46, "c": 14.168, "beta": 92.67}, "sites": [["Sr", "2e", 0.0661, 0.25, 0.1778], ["Sr", "2e", 0.3469, 0.25, 0.7776], ["Sr", "2e", 0.35, 0.25, 0.3716], ["Sr", "2e", 0.6764, 0.25, 0.9816], ["Sr", "2e", 0.8611, 0.25, 0.4286], ["Pd", "2e", 0.9397, 0.25, 0.6573], ["Pt", "2e", 0.4383, 0.25, 0.1509]], "relaxed_in": "r²SCAN", "before_relaxation": {"source": "a calculated one from the Alexandria database", "space_group": "P2_1/m", "cell": {"a": 8.457, "b": 4.476, "c": 14.189, "beta": 92.82}, "sites": [["Sr", "2e", 0.0645, 0.25, 0.1768], ["Sr", "2e", 0.3433, 0.25, 0.7768], ["Sr", "2e", 0.3511, 0.25, 0.3718], ["Sr", "2e", 0.6765, 0.25, 0.9825], ["Sr", "2e", 0.859, 0.25, 0.4294], ["Pd", "2e", 0.941, 0.25, 0.6583], ["Pt", "2e", 0.4381, 0.25, 0.1519]]}}, "notes_on_the_results": {"notes": ["DFT reaches this structure both by itself and after a learned potential has taken the relaxation's first steps. No distortion of lower symmetry was looked for, except any that an order of spins or orbitals brings, so the crystal may be unstable against one.", "No moments survive from a start with parallel spins."]}, "run_times": {"relaxation_and_ground_state": ["The learned potential PET-MAD, first guess at the structure, which DFT may not use (14 atoms): 14 s on 4 vCPUs (AMD EPYC).", "Our DFT code, r²SCAN single point, 3 runs (14 atoms): from 50 s (72 k-points, light settings) to 98 s (24 k-points, spin-polarised) on 4 vCPUs (Intel Xeon), summing to 4.1 min.", "Our DFT code, r²SCAN single point (14 atoms, 72 k-points, spin-polarised, light settings): 16 s on 16 vCPUs (AMD EPYC).", "Our DFT code, r²SCAN relaxation, 3 runs (14 atoms): from 7 s (30 k-points, 4 steps) to 30 s (72 k-points, 6 steps) on 16 vCPUs, summing to 59 s.", "Our DFT code, r²SCAN single point with band energies (14 atoms, 100 k-points, bands at 150 k-points): 42 s on 16 vCPUs (Intel Xeon).", "Our DFT code, r²SCAN single point with density of states (14 atoms, 32 k-points, 256-point k-mesh for the density of states): 10 s on 16 vCPUs (AMD EPYC).", "Our DFT code, r²SCAN+SOC single point with density of states (14 atoms, 32 k-points, 256-point k-mesh for the density of states): 55 s on 16 vCPUs (AMD EPYC).", "Together these used 66 vCPU-minutes."]}}